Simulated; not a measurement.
{"subject": "2H-MoTe₂ with Se on 6.25% of the Te sites (1.6×10²¹ cm⁻³)", "series": ["Dopants on 6.25% of the Te sites of 2H-MoTe₂ (1.6×10²¹ cm⁻³)", "Se on Te in 2H-MoTe₂"], "host": {"name": "2H-MoTe₂", "space_group": "P6_3/mmc", "conventional_vectors_ang": {"a": [3.542, 0.0, 0.0], "b": [-1.771, 3.068, 0.0], "c": [0.0, 0.0, 14.181]}, "about": "Its lattice was relaxed beforehand in our DFT code, with r²SCAN+rVV10. It's the bulk layered crystal, and not a monolayer. Where the cell has several layers, only one holds a dopant.", "conduction_edge_at": "0.58 of the way from Γ to K", "valence_edge_at": "Γ"}, "cell": {"about": "One neutral dopant in a periodic cell with the undoped lattice, so the dopants form an ordered array, all of them substitutional, with no pairs, clusters or compensating defects. It doesn't show whether so much can be dissolved, or how much of it would be active in a real sample. In particular, one neutral dopant can't form a negative DX centre by taking another's electron.", "formula": "Mo8Te15Se", "nearest_dopants_apart_ang": 7.1, "vectors_ang": [[3.542, -6.135, 0.0], [-3.542, -6.135, 0.0], [0.0, 0.0, -14.181]]}, "structure": {"method": "r²SCAN+rVV10 in VASP 6.6.1 (our patched build), on a k-mesh of 4×4×4, shifted off Γ, with our own optimiser. PBEsol first relaxed 6 starts with no symmetry in a cell of 72 atoms: the dopant on its site, with its neighbours moved out or in, with a bond broken in either of two ways, and shaken. r²SCAN+rVV10 then relaxed the lowest few there, each with the symmetry that it nearly had, and the best once more with no symmetry and a bond stretched. The lowest, and up to three others that might be lower at this concentration, were then relaxed in this cell. A form with less symmetry is taken only if it's lower by about 0.03 eV. In r²SCAN+rVV10, a dopant whose valence differs from the replaced atom's began with a moment, and unless one is given lost it, or was lower without it. A hybrid's own relaxation, which wasn't run, might trap a carrier that this leaves free.", "site": "Te site, beside 3 Mo", "point_group": "3m", "keeps_the_site's_symmetry": true, "dopant's_move_ang": 0.19, "bonds_ang": ["Mo 2.554", "Mo 2.554", "Mo 2.554"], "the_replaced_atom's_bonds_ang": ["Mo 2.722", "Mo 2.722", "Mo 2.722"], "atoms_near_the_dopant_ang": ["Se 0.000 0.000 0.000", "Mo 0.000 2.004 1.583", "Mo -1.735 -1.002 1.583", "Mo 1.735 -1.002 1.583", "Te 0.000 0.000 3.430"]}, "lattice_strain": {"method": "r²SCAN+rVV10 in VASP 6.6.1 (our patched build): the doped cell's stress, less the undoped cell's and corrected for the plane waves' cutoff and the forces left on its atoms, over the host's stiffness. This is the strain that would free the cell, to first order, averaged over the dopant's orientations. It includes the free carriers' own effect. The bands below are at the undoped lattice, and the gap's further change is the undoped host's under this strain, in r²SCAN+rVV10.", "known_error": "Against measured lattices, for 17 dopants in Si, Ge, diamond, GaAs, GaSb and two oxides, the median error in the strain over the dopants' density was 0.25 Å³, or 9%, with every sign right, which passed our check. In those oxides, Nb's in SrTiO₃ was 1% too large, and Sn's in In₂O₃ 37% too small. It has no layered host.", "mean_linear_strain_percent": -0.362, "by_axis_percent": {"across c": -0.45, "along c": -0.186}, "linear_strain_over_the_dopants'_density_ang3": -2.23, "gap's_further_change_eV": 0.002}, "bands": {"method": "Each method is a self-consistent run in VASP 6.6.1 (our patched build) on the structure above, with a Gaussian smearing of 0.08 eV and no spin–orbit coupling. Our own script unfolds its orbitals by projecting them on the host's Bloch states. A doped cell's band edge is where most of the weight of the host's edge state has gone, so the dopant's own states may lie in the gap beyond it. Where the dopant splits degenerate states, an edge or valley is the mean of those that fold onto one k-point of the cell. Changes are from the same cell with no dopant, and an edge's own shift is against the mean potential at the cores of the host's atoms beyond the dopant's neighbours. A share on an atom is that of the weight within all the atoms' spheres. Carriers count as free where over half of their orbital (or 35%, if that gives a whole number of them) lies on the host's few states nearest the edge, or nearly all on its nearest dozen, and the edge itself holds some. Two filled orbitals that share one such state evenly count as one. The plane waves reach 330 eV, with the PAW files Mo_sv, Se_GW and Te_GW.", "known_error": "For 11 isovalent dopants in tetrahedral hosts and In₂O₃, HSE06's change of gap, with the lattice free, always had the measured sign, and a median error of 0.02 eV, or 18% (15 to 34% in the meta-GGAs). It missed our check on the differences between one host's dopants. In our tests on F in ZnO and Al in Si, a cutoff of 620 eV with finer grids moved the meta-GGAs' change of gap, Fermi level and mass by at most 1%. For Al in 54 atoms of Si, a finer k-mesh moved HSE06's by 3%, 1% and under 1%. The array's shape matters. For 147 dopants in two shapes of cell, scaled to one concentration, r²SCAN's change of gap differed by a median of 0.012 eV (28% of it), and for one in ten by over 0.04 eV, or more than its own size.", "HSE06, a screened hybrid": {"k_mesh": "3×3×3, through Γ", "spin": "It was run without spin.", "outcome": "It gives no free carriers.", "undoped_gap_eV": 1.181, "gap_change_eV": -0.005, "conduction_edge": {"shift_eV": 0.013, "weight_kept_percent": 87, "on_the_dopant_percent": 1.0, "split_between": [{"shift_eV": 0.013, "weight_percent": 86}, {"shift_eV": 0.139, "weight_percent": 11}]}, "valence_edge": {"shift_eV": 0.018, "weight_kept_percent": 98, "on_the_dopant_percent": 2.3}, "gap_between_the_cell's_filled_and_empty_bands_at_the_k_points_run_eV": 1.176, "next_valleys": [{"band": "conduction", "at": "K", "from_the_edge_when_undoped_eV": 0.175, "change_eV": -0.055}, {"band": "valence", "at": "K", "from_the_edge_when_undoped_eV": 0.054, "change_eV": 0.039}], "conduction_band_at_the_level_that_one_electron_for_each_dopant_would_reach": {"slope_over_the_undoped_band's": 0.99, "at_each_pair_of_k_points": [1.21, 0.95, 0.96, 0.97], "with_only_the_seven_nearest_put_down_to_the_array": 0.99, "with_the_array's_own_slowing": 0.96, "weight_kept_percent": 90, "on_the_dopant_percent": 0.8, "mostly_in_its_shell": "p", "on_the_replaced_atom_when_undoped_percent": 1.1}}, "r²SCAN, a meta-GGA": {"k_mesh": "6×6×6, shifted off Γ", "spin": "It was run without spin.", "outcome": "It gives no free carriers.", "undoped_gap_eV": 0.878, "gap_change_eV": -0.015, "conduction_edge": {"shift_eV": 0.007, "weight_kept_percent": 84, "on_the_dopant_percent": 1.0, "split_between": [{"shift_eV": 0.007, "weight_percent": 84}, {"shift_eV": 0.114, "weight_percent": 14}]}, "valence_edge": {"shift_eV": 0.022, "weight_kept_percent": 98, "on_the_dopant_percent": 2.4}, "gap_between_the_cell's_filled_and_empty_bands_at_the_k_points_run_eV": 0.863, "next_valleys": [{"band": "conduction", "at": "K", "from_the_edge_when_undoped_eV": 0.139, "change_eV": -0.044}, {"band": "valence", "at": "K", "from_the_edge_when_undoped_eV": 0.071, "change_eV": 0.044}], "conduction_band_at_the_level_that_one_electron_for_each_dopant_would_reach": {"slope_over_the_undoped_band's": 0.99, "at_each_pair_of_k_points": [1.17, 0.96, 0.96, 0.97], "with_only_the_seven_nearest_put_down_to_the_array": 0.99, "with_the_array's_own_slowing": 0.93, "weight_kept_percent": 88, "on_the_dopant_percent": 0.8, "mostly_in_its_shell": "p", "on_the_replaced_atom_when_undoped_percent": 1.0}}, "TASK, a meta-GGA made for band gaps": {"k_mesh": "6×6×6, shifted off Γ", "spin": "It was run without spin.", "outcome": "It gives no free carriers.", "undoped_gap_eV": 1.085, "conduction_edge": {"note": "It isn't well defined, since the dopant spreads its weight over levels that lie well apart.", "split_between": [{"shift_eV": -0.039, "weight_percent": 28}, {"shift_eV": 0.052, "weight_percent": 69}]}, "valence_edge": {"shift_eV": 0.021, "weight_kept_percent": 98, "on_the_dopant_percent": 2.3}, "gap_between_the_cell's_filled_and_empty_bands_at_the_k_points_run_eV": 0.97, "next_valleys": [{"band": "conduction", "at": "K", "from_the_edge_when_undoped_eV": 0.027, "change_eV": null}, {"band": "valence", "at": "K", "from_the_edge_when_undoped_eV": 0.038, "change_eV": 0.046}]}, "LAK, a meta-GGA made for gaps and bonding": {"k_mesh": "6×6×6, shifted off Γ", "spin": "It was run without spin.", "outcome": "It gives no free carriers.", "undoped_gap_eV": 0.942, "gap_change_eV": -0.015, "conduction_edge": {"shift_eV": 0.008, "weight_kept_percent": 88, "on_the_dopant_percent": 1.1, "split_between": [{"shift_eV": 0.008, "weight_percent": 88}, {"shift_eV": 0.134, "weight_percent": 10}]}, "valence_edge": {"shift_eV": 0.023, "weight_kept_percent": 98, "on_the_dopant_percent": 2.3}, "gap_between_the_cell's_filled_and_empty_bands_at_the_k_points_run_eV": 0.927, "next_valleys": [{"band": "conduction", "at": "K", "from_the_edge_when_undoped_eV": 0.171, "change_eV": -0.046}, {"band": "valence", "at": "K", "from_the_edge_when_undoped_eV": 0.025, "change_eV": 0.047}], "conduction_band_at_the_level_that_one_electron_for_each_dopant_would_reach": {"slope_over_the_undoped_band's": 0.97, "at_each_pair_of_k_points": [1.05, 0.95, 0.96, 0.97], "with_only_the_seven_nearest_put_down_to_the_array": 0.97, "with_the_array's_own_slowing": 0.91, "weight_kept_percent": 92, "on_the_dopant_percent": 0.8, "mostly_in_its_shell": "p", "on_the_replaced_atom_when_undoped_percent": 1.1}}, "agreement": "The methods agree on the number of free carriers. At the undoped lattice the gap changes by no more than 0.01 eV in HSE06, and narrows in r²SCAN and LAK."}, "run_times": ["PBEsol relaxation of a doped cell in VASP, 6 runs (72 atoms): 967 to 2,238 s each on 8 vCPUs (AMD EPYC, Intel Xeon).", "r²SCAN+rVV10 relaxation of a doped cell in VASP, 2 runs (72 atoms): 1,763 to 5,122 s each on 32 vCPUs (AMD EPYC).", "r²SCAN+rVV10 relaxation of a doped cell in VASP (24 atoms): 894 s on 8 vCPUs (AMD EPYC).", "r²SCAN+rVV10 stress of the doped cell in VASP (24 atoms): 518 s on 16 vCPUs (AMD EPYC).", "r²SCAN+rVV10 stress of the undoped cell in VASP (24 atoms): 532 s on 16 vCPUs (AMD EPYC).", "r²SCAN bands of the doped cell in VASP (24 atoms): 489 s on 16 vCPUs (Intel Xeon).", "r²SCAN bands of the undoped cell in VASP (24 atoms): 203 s on 32 vCPUs (AMD EPYC).", "TASK bands of the doped cell in VASP (24 atoms): 511 s on 16 vCPUs (Intel Xeon).", "TASK bands of the undoped cell in VASP (24 atoms): 233 s on 32 vCPUs (AMD EPYC).", "LAK bands of the doped cell in VASP (24 atoms): 650 s on 16 vCPUs (AMD EPYC).", "LAK bands of the undoped cell in VASP (24 atoms): 222 s on 32 vCPUs (AMD EPYC).", "HSE06 bands of the doped cell in VASP (24 atoms): 2,475 s on 32 vCPUs (AMD EPYC).", "HSE06 bands of the undoped cell in VASP (24 atoms): 2,640 s on 32 vCPUs (AMD EPYC)."]}